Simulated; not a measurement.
{"formula": "MgZn2O3", "space_group": "P-3m1", "property": "Seebeck coefficient against doping and temperature", "of": {"carriers": "electrons"}, "method": {"name": "Boltzmann equation at a constant relaxation time, on r²SCAN's bands with spin–orbit coupling", "program": "The DFT code and BoltzTraP2 26.3.1", "known_error": "In our only tests with gaps over 1 eV in r²SCAN, on three oxides and TiCoSb, whose gaps reach 2.2 eV, it fell short of all 14 measured coefficients, typically by a third."}, "notes": ["BoltzTraP2 interpolated the bands from 365 k-points that symmetry leaves distinct, and misses further points near the edges by about 1 meV.", "Each mass is that of one parabolic band with as many electrons and the same conductivity or Seebeck coefficient.", "The values without an axis are for grains of all orientations side by side.", "While one sign of carrier conducts, the coefficient depends on how the relaxation time changes with energy, and not on its length. The second set of values has scattering in proportion to the density of states, which in doped crystals missed measurements by more, nearly always falling short, and sometimes had the wrong sign.", "The highest power factor is sought among the dopings of 10¹⁷ to 10²¹ per cm³ that give the coefficient the carriers' own sign, and leave the Fermi level within 0.5 eV of the gap.", "Doping only moves the Fermi level in the static crystal's bands, which is crude at 10²¹ per cm³. Phonon drag and polarons are left out, and whether the crystal can be so doped or so heated isn't calculated.", "The remaining notes are on the crystal's structure and ground state.", "The gap in r²SCAN is typically 20 to 30% too narrow, by our tests."], "caution": "Some of these results are doubtful; see the notes after them.", "values": {"net_doping_per_cm3": [1e+18, 1e+19, 1e+20, 1e+21], "seebeck_coefficient_microvolt_per_K": {"300 K": [-327, -147, -39, null], "600 K": [-417, -226, -77, null], "900 K": [-471, -276, -110, null]}, "seebeck_coefficient_with_scattering_by_density_of_states_microvolt_per_K": {"300 K": [-278, -109, -22, null], "600 K": [-368, -180, -46, null], "900 K": [-419, -227, -70, null]}, "seebeck_coefficient_by_axis_microvolt_per_K": {"a": {"300 K": [-327, -147, -40, null], "600 K": [-417, -226, -77, null], "900 K": [-471, -277, -110, null]}, "c": {"300 K": [-327, -146, -39, null], "600 K": [-417, -225, -76, null], "900 K": [-470, -276, -108, null]}}, "conductivity_over_relaxation_time_1e18_per_ohm_m_s": {"300 K": [0.1, 1.0, 9.0, null], "600 K": [0.098, 0.97, 8.9, null], "900 K": [0.094, 0.94, 8.8, null]}, "conductivity_over_relaxation_time_by_axis_1e18_per_ohm_m_s": {"a": {"300 K": [0.1, 1.0, 9.1, null], "600 K": [0.098, 0.97, 9.0, null], "900 K": [0.095, 0.94, 8.8, null]}, "c": {"300 K": [0.1, 0.99, 8.9, null], "600 K": [0.097, 0.96, 8.8, null], "900 K": [0.093, 0.92, 8.6, null]}}, "fermi_level_above_the_conduction_band_bottom_eV": {"300 K": [-0.03, 0.05, 0.27, null], "600 K": [-0.12, 0.02, 0.26, null], "900 K": [-0.23, -0.04, 0.25, null]}, "conductivity_mass_in_electron_masses": {"300 K": [0.28, 0.28, 0.31, null], "600 K": [0.29, 0.29, 0.32, null], "900 K": [0.3, 0.3, 0.32, null]}, "seebeck_mass_in_electron_masses": {"300 K": [0.27, 0.27, 0.28, null], "600 K": [0.28, 0.28, 0.29, null], "900 K": [0.28, 0.28, 0.29, null]}, "highest_power_factor_over_relaxation_time_1e10_W_per_m_K2_s": {"300 K": 2.2, "600 K": 6.0, "900 K": 11}, "doping_at_that_power_factor_per_cm3": {"300 K": 1e+19, "600 K": 4e+19, "900 K": 7e+19}, "seebeck_coefficient_at_that_power_factor_microvolt_per_K": {"300 K": -131, "600 K": -134, "900 K": -135}, "gap_of_these_bands_eV": 2.61}, "structure": {"cell": {"a": 3.006, "c": 7.342}, "sites": [["Mg", "1a", 0, 0, 0], ["Zn", "2d", "1/3", "2/3", 0.3317], ["O", "1b", 0, 0, 0.5], ["O", "2d", "1/3", "2/3", 0.8386]], "relaxed_in": "r²SCAN", "starting_structure": "a calculated one from the Alexandria database"}, "ground_state": {"method": "r²SCAN", "program": "dft", "energy_above_hull_meV_per_atom": 68, "magnetic_order": "none"}, "notes_on_the_results": {"notes": ["The bands have a gap of 2.61 eV, against a gap of 2.62 eV without spin–orbit coupling.", "Within 0.3 eV of their bottom, the conduction bands have minima at Γ (one valley).", "A null Seebeck coefficient at one doping is where the Fermi level would lie over 0.5 eV beyond the gap, which wasn't calculated.", "The remaining notes are on the crystal's structure and ground state.", "Another structure of this formula, one from Alexandria in space group Cc, lies 21 meV per atom below the crystal."]}, "run_times": {"this_property": ["r²SCAN+SOC single point with band energies, 2 runs (6 atoms, 144 k-points): 13 s (bands at 79 k-points) and 17 s (bands at 69 k-points) on 4 vCPUs (Intel Xeon).", "r²SCAN+SOC single point with band energies (6 atoms, 144 k-points, bands at 237 k-points): 12 s on 16 vCPUs (Intel Xeon).", "BoltzTraP2, band interpolation and Boltzmann transport (6 atoms, 8 bands, 365 irreducible k-points): 8 s on 4 vCPUs (AMD EPYC).", "BoltzTraP2, band interpolation and search for valleys (6 atoms, 8 bands, 365 irreducible k-points): 4 s on 4 vCPUs (AMD EPYC).", "Together these used 6.0 vCPU-minutes."]}}